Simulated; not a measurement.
{"formula": "NaAmNb4O12", "space_group": "I4/mmm", "property": "effective masses", "method": {"name": "r²SCAN without spin–orbit coupling or phonons, as the bare bands' conductivity masses, averaged over each edge's carriers at 300 K", "program": "The DFT code and BoltzTraP2 26.3.1", "known_error": "We have no test on magnets or on bands as narrow as its electrons', whose masses depend strongly on the functional, and whose real carriers often hop as small polarons."}, "notes": ["A carrier's mass is the harmonic mean over directions.", "The distance to the next band is the least at one k-point, among the states within 0.1 eV of the edge.", "A density-of-states mass is that of one band with both spins which would hold as many carriers.", "The moments are held in their order, which a real crystal may have lost at 300 K. Another order, even of nearly the same energy, can halve or double a heavy mass.", "Values are capped at 50 mₑ. A heavier mass is only rough, and the interpolation's noise can make it far too light.", "The calculated cell is nearly 4 copies of a smaller one. That folds the bands, so the next band can be the same one, brought from another wavevector.", "In reality an actinide's 5f bands are much changed by spin–orbit coupling and by correlation, which are left out, so the figures for any edge that is made of them are only a rough guide.", "The remaining notes are on the crystal's structure and ground state.", "Nearly all the compounds of Am from which the hull is built are copies of like elements' compounds, so a missing competing phase is likelier than usual.", "A partly filled 5f shell has several states in r²SCAN, and a calculation can end in one that is up to 0.1 eV per atom above the lowest, with another gap and another ranking of the magnetic orders. In our tests against measurement, r²SCAN bound trivalent americium too weakly, by about 0.8 eV for each Am atom, and tetravalent by 0.4. So it can make americium divalent where it really isn't.", "The ground state's moments on americium are the spins alone, without the orbital moments that spin–orbit coupling brings. In trivalent americium, the usual kind, the orbital moment cancels the spin, so americium may really have no moment.", "r²SCAN puts the filled 5f levels of americium too high and the empty ones too low, so the real gap may be much wider than r²SCAN's, as it was by 1.5 to 2 eV in our tests of three dioxides.", "The ground state's two gaps alone don't show whether spin–orbit coupling has inverted the bands.", "With spin–orbit coupling a gap in r²SCAN is usually too narrow, unless the bands are inverted, so it needn't be nearer the real one than the gap without.", "r²SCAN can choose the wrong magnetic order, or give one to a crystal that really has none."], "caution": "Some of these results are doubtful; see the notes after them.", "values": {"electron_mass_mₑ": 13, "electron_masses_by_direction_mₑ": {"in the ab plane": 8.4, "along c": "over 50"}, "electron_density_of_states_mass_mₑ": 7.0, "effective_density_of_conduction_states_at_300_K_per_cm3": 4.6e+20, "distance_to_the_next_conduction_band_of_its_spin_eV": 1.01, "distance_to_the_conduction_bottom_of_the_other_spin_eV": 0.37, "hole_mass_mₑ": 2.5, "hole_masses_by_direction_mₑ": {"in the ab plane": 1.7, "along c": "over 50"}, "hole_density_of_states_mass_mₑ": 6.3, "effective_density_of_valence_states_at_300_K_per_cm3": 4e+20, "distance_to_the_next_valence_band_of_its_spin_eV": 0.0, "distance_to_the_valence_top_of_the_other_spin_eV": 1.11}, "structure": {"cell": {"a": 5.545, "c": 15.774}, "sites": [["Na", "2a", 0, 0, 0], ["Am", "2b", 0, 0, 0.5], ["Nb", "8g", 0, 0.5, 0.1285], ["O", "4c", 0, 0.5, 0], ["O", "4d", 0, 0.5, 0.25], ["O", "16m", 0.243, 0.243, 0.3868]], "relaxed_in": "r²SCAN", "starting_structure": "a guess, made by putting other elements into another crystal's structure, with its cell estimated from like compounds, by learned potentials and a fit to DFT's volumes"}, "ground_state": {"method": "r²SCAN", "program": "dft", "energy_above_hull_meV_per_atom": 58, "magnetic_order": "ferromagnetic", "kind_of_order_is_decided_in_this_method": false}, "notes_on_the_results": {"notes": ["Spin–orbit coupling, which is left out, takes much of r²SCAN's gap, so the real masses may be far from these, and even several times lighter.", "Electrons: 8.43 mₑ in the ab plane and 510 along c, with a harmonic mean of 12.5. Their density-of-states mass, that of one band with both spins which would hold as many carriers as all their valleys do, is 7.00 mₑ. At the edge's own wavevector, the next band of its spin lies 1.48 eV higher. Among the states within 0.1 eV of the edge, that vertical distance falls to about 1.01 eV. The other spin's edge lies about 0.37 eV higher.", "Holes: 1.67 mₑ in the ab plane and 280 along c, with a harmonic mean of 2.50. Their density-of-states mass, that of one band with both spins which would hold as many carriers as all their valleys do, is 6.31 mₑ. At the edge's own wavevector, the next band of its spin lies 0.53 eV lower. Among the states within 0.1 eV of the edge, that vertical distance falls to zero. The other spin's edge lies about 1.11 eV lower.", "The gap of these bands, 0.44 eV, is well under HSE06's, 2.23, so their edges may be other states than the real ones, or have other shapes.", "The remaining notes are on the crystal's structure and ground state.", "The magnetic order is undecided, since the lowest states are too close to rank with confidence.", "The gap depends on the order: in r²SCAN and on the same k-points, another state, with opposed spins and no net moment, has a gap that is 0.07 eV wider."]}, "run_times": {"this_property": ["r²SCAN single point with band energies, 6 runs (18 atoms, 288 k-points, spin-polarised): from 34 s (bands at 30 k-points) to 2.1 min (bands at 320 k-points) on 16 vCPUs (Intel Xeon), summing to 7.8 min.", "BoltzTraP2, band interpolation and Boltzmann transport (18 atoms, 7 bands, 422 irreducible k-points): 3 s on 4 vCPUs (AMD EPYC).", "Together these used 2.1 vCPU-hours."]}}